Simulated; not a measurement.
{"formula": "CsSrMn2I8", "space_group": "P-3", "property": "magnetic ground state among collinear orders", "method": {"name": "r²SCAN+U+rVV10 (U = 1.7 eV on Mn)", "program": "dft", "known_error": "On oxides and halides with a U in our tests, it told rightly whether a magnet has a net moment or is an antiferromagnet in 158 of 184, missed measured ordered moments by 0.3 μB on average, and gave an order to 10 of 11 that really have none. Its competing phases and elements may have used any of our builds. Put on one zero, their energies agreed within 0.13 meV per atom in nine of ten, but about one magnetic run in fifty ended in another state."}, "notes": ["The moments are spins alone, and a site's is that within a sphere whose radius is about 0.4 of its atom's shortest bond.", "A label such as I1 counts that element's sites, in the structure's order.", "The values with spin–orbit coupling rest on a further run, with no atom moved and the spins started along c. All the others leave it out.", "The polarisation is averaged over about 0.1 eV."], "caution": "Some of these results are doubtful; see the notes after them.", "structure": {"cell": {"a": 7.419, "c": 10.914}, "sites": [["Cs", "1a", 0, 0, 0], ["Sr", "1b", 0, 0, 0.5], ["Mn", "2d", "1/3", "2/3", 0.2409], ["I", "2d", "1/3", "2/3", -0.0032], ["I", "6g", 0.0215, 0.3521, 0.6853]], "relaxed_in": "r²SCAN+U+rVV10 (U = 1.7 eV on Mn)", "starting_structure": "a calculated one from the Alexandria database"}, "values": {"magnetic_order": "ferromagnetic", "kind_of_order_is_decided_in_this_method": false, "net_moment_μB_per_formula_unit": 9.0, "magnetisation_T": 0.2, "site_moments_μB": {"Mn": 4.43, "I1": -0.09, "I2": -0.03}, "spin_polarisation_at_fermi_level_percent": 100, "whole_band_gap_of_the_insulating_spin_eV": 3.91, "with_spin_orbit": {"sizes_of_spin_moments_μB": {"Mn": 4.43}, "net_spin_moment_μB_per_formula_unit": 9.09}, "without_it_on_the_same_k_points": {"sizes_of_spin_moments_μB": {"Mn": 4.43}, "net_spin_moment_μB_per_formula_unit": 9.0}, "list_of_orders": [{"order": "parallel spins", "energy_meV_per_magnetic_atom": 0}, {"order": "spins opposed in none of the Mn–Mn pairs at 6.78 Å and all at 7.09 Å", "energy_meV_per_magnetic_atom": 3.4}, {"order": "spins opposed in 1/6 of the Mn–Mn pairs at 6.78 Å and 1/3 at 7.09 Å", "energy_meV_per_magnetic_atom": 21}, {"order": "spins opposed in 1/3 of the Mn–Mn pairs at 6.78 Å and 2/3 at 7.09 Å", "energy_meV_per_magnetic_atom": 36}, {"order": "spins opposed in all of the Mn–Mn pairs at 6.78 Å and none at 7.09 Å", "energy_meV_per_magnetic_atom": 37}]}, "ground_state": {"method": "r²SCAN+U+rVV10", "program": "dft", "energy_above_hull_meV_per_atom": 107}, "notes_on_the_results": {"notes": ["By their coarse meshes of k-points, the list's energies can be several meV off.", "The magnetic order is undecided, since the lowest states are too close to rank with confidence. One of them has opposed spins and no net moment, and the values are for another.", "This is the lowest state found from 11 collinear starts. The list's distances and energies, per Mn, are from rougher runs with fewer k-points, on the structure relaxed from parallel spins. With the two compared states relaxed and with the full k-points, the best other state lies 3.8 meV per Mn higher. The list leaves out further states, from +36 up.", "The electrons with a U may settle in several states, and this is the lowest that a search found in this cell.", "The ground state's Fermi level lies about 0.2 eV below a gap of about 3.3 eV, with 1 hole between them for every 12 atoms. It is a half-metal, with its gap in the minority spin.", "The crystal comes out as a metal with its U, which suits insulators: a U favours moments, and an order of charges or orbitals that would open a gap can be missed."]}}